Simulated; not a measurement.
{"formula": "Ba2BiZnO5", "space_group": "Cmc2_1", "property": "plasma frequency and Fermi velocity", "method": {"name": "r²SCAN", "program": "The DFT code and BoltzTraP2 26.3.1", "known_error": "In our tests on 28 metals, its plasma frequencies missed the measured ones by 13% in the median and were mostly too high, most of all in the magnets Fe and FeSn, at 1.7 and 2.6 times the measured."}, "notes": ["BoltzTraP2 interpolated the bands from 344 irreducible k-points. The sums over the Fermi surface are at 300 K, without spin–orbit coupling. The plasma frequency is Drude's, unscreened. All electrons are taken to have one mean free path λ, which isn't calculated. Correlations that make electrons heavier are left out."], "caution": "The crystal's structure or ground state is in some doubt; see the notes after the results.", "structure": {"cell": {"a": 3.572, "b": 15.102, "c": 11.089}, "sites": [["Ba", "4a", 0, 0.1012, 0], ["Ba", "4a", 0, 0.1277, 0.3695], ["Bi", "4a", 0, 0.209, 0.6633], ["Zn", "4a", 0, 0.4546, 0.2371], ["O", "4a", 0, 0.0528, 0.6589], ["O", "4a", 0, 0.2865, 0.0349], ["O", "4a", 0, 0.3138, 0.2896], ["O", "4a", 0, 0.35, 0.6823], ["O", "4a", 0, 0.4976, 0.8962]], "relaxed_in": "r²SCAN", "starting_structure": "a calculated one from the Alexandria database"}, "values": {"plasma_frequency_eV": 1.36, "rms_fermi_velocity_1e5_m_per_s": 2.74, "resistivity_times_mean_free_path_1e-16_ohm_m2": 75.4, "lowest_plasma_frequency_eV": 0.36, "highest_plasma_frequency_eV": 2.22, "resistivity_times_mean_free_path_along_best_axis_1e-16_ohm_m2": 28.9, "resistivity_times_mean_free_path_along_worst_axis_1e-16_ohm_m2": 915}, "ground_state": {"method": "r²SCAN", "program": "dft", "energy_above_hull_meV_per_atom": 101, "magnetic_order": "none"}, "notes_on_the_results": {"notes": ["The plasma frequency is 2.22 eV along a, 0.73 along b and 0.36 along c, with a root mean square of 1.36. On their own k-mesh, these sums have 0.16 states per eV and atom at the Fermi level.", "The resistivity times λ is 28.9 × 10⁻¹⁶ Ω m² along a, 242 along b and 915 along c, with a harmonic mean of 75.4.", "The remaining notes are on the crystal's structure and ground state.", "By the formula's charges, its Bi has a partly filled s shell, so in the real crystal those ions may split into two valences and open a gap. In our tests BaBiO₃, SrBiO₃ and BiO₂ were metals with one Bi site, but had gaps in lower forms with two."]}, "run_times": {"this_property": ["r²SCAN single point with band energies, 5 runs (18 atoms, 180 k-points): from 21 s (bands at 64 k-points) to 53 s (bands at 320 k-points) on 16 vCPUs (AMD EPYC), summing to 3.4 min.", "BoltzTraP2, band interpolation and Boltzmann transport, 3 runs (18 atoms, 2 bands): from 2 s (64 irreducible k-points) to 2 s (344 irreducible k-points) on 4 vCPUs (Intel Xeon), summing to 6 s.", "Together these used 54 vCPU-minutes."]}}